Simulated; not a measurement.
{"material": "Fm-3m ThP(100) on Pm-3m YPt₃(100)", "family": "joints between two conductors", "design": {"substrate": "YPt3", "film": "ThP", "fit": 1}, "method": "One abrupt interface between two stoichiometric slabs in vacuum, at 0 K, with the film strained to the substrate. Indices are on the axes of each space group's standard setting. Each crystal was relaxed beforehand in r²SCAN+rVV10 in VASP. The learned potential PET-MAD ranked its faces and endings, and with D3 chose the arrangement, and but for magnetic metals and some other magnets set the film's thinning and inner displacements and each slab's far face, which DFT holds as they are. r²SCAN+rVV10 in our DFT code (PAW, 480 eV, dipole correction) relaxed up to 6 Å on each side of the interface, and the same atoms of each slab alone, for up to three pairs of endings. The values are those of the pair with the highest work of separation less the cost of its two cuts, which is the potential's less what the bare slabs gain in DFT.", "check_against_measurements": {"summary": "The works were compared with published values for 30 pairs. The 6 pairs of solid elements, whose values rest on estimated surface energies, were 0.27 J/m² off (root mean square), but the 24 of a metal on a carbide, nitride or boride, mostly measured as liquid drops and then raised by 28% (the median by which the solid metals' calculated surface energies exceed their liquids' measured surface tensions), were 1.3 J/m² too high on average, and their differences hardly beat predicting none (1.15 against 1.26 J/m²). The work functions of 41 faces, nearly all of elements, were 0.31 eV off, and 0.11 eV too low on average. Works between other compounds, and the distance, are unchecked. About a fifth of the library was added after this comparison: most of its magnets, ordered alloys and semimetals, every crystal of over 24 atoms, and those with Pr, Nd or a noble gas.", "properties": {"work of separation": {"bar": "missed, with an error in a change of 1.18 J/m², against a bar of 0.45 and 1.44 for predicting no change", "least_change_taken_as_resolved": "1.45 J/m²"}, "contact potential": {"bar": "missed, with an error in a change of 0.41 eV, against a bar of 0.30 and 0.82 for predicting no change", "least_change_taken_as_resolved": "0.45 eV"}}}, "warnings": ["Nothing tests how far the two crystals would react in time, or whether this interface could be grown. Other faces, endings or oxygen contents can give very different values."], "substrate": {"formula": "YPt3", "space_group": "Pm-3m", "lattice_lengths_A": [4.088, 4.088, 4.088], "face": "(100)", "cells_in_the_ending": 1, "outer_planes_before_relaxing": "Pt₂, YPt at 2.0 Å", "on_the_relaxed_bare_face": "each element's outermost atom lies at a depth of 0.0 Å for Pt and 1.9 Å for Y", "bare_work_function_eV": 5.36}, "film": {"formula": "ThP", "space_group": "Fm-3m", "lattice_lengths_A": [5.854, 5.854, 5.854], "face": "(100)", "cells_in_the_ending": 1, "outer_planes_before_relaxing": "ThP, ThP at 2.9 Å", "on_the_relaxed_bare_face": "each element's outermost atom lies at a depth of 0.0 Å for P and 0.2 Å for Th", "note": "The lattice lengths are the unstrained crystal's, and the bare levels the strained film's.", "bare_work_function_eV": 2.95}, "fit": "1 cell of ThP(100) on 1 of YPt₃(100), with [01-1] along [010], in 16.7 Å² and 20 atoms; the film is strained by −1.2% and −1.2% in the plane and +0.5% along its normal", "values": {"work_of_separation_J_per_m2": 3.43, "shortest_distance_across_A": 2.53, "contact_potential_eV": -2.42}, "standard_errors": {}, "definitions": {"work_of_separation_J_per_m2": "The energy to part the interface into two relaxed slabs, with the film still strained.", "shortest_distance_across_A": "The shortest distance between an atom of the substrate and one of the film.", "contact_potential_eV": "The film's work function less the substrate's, on the bare faces that join."}, "search": ["the learned potential PET-MAD, with D3's dispersion, relaxed 32 placings of 2 pairs of endings, and has a work of separation of 3.78 J/m² for this one", "YPt₃ ends, before relaxing and in one cell of its face, in Pt₂, YPt at 2.0 Å", "ThP ends, before relaxing and in one cell of its face, in ThP, ThP at 2.9 Å"], "other_endings": ["in the same DFT with YPt₃ ending in YPt, Pt₂ at 2.0 Å, which ranks 0.59 J/m² behind: contact potential −1.06 eV and work of separation 2.82 J/m², with a bare work function of 4.01 eV for YPt₃ and Th–Pt nearest across (its joined cell's furthest atom, of Th, moved 0.16 Å)"], "bonding": "shortest distance across 2.53 Å (P–Pt, the film's atom first); contacts within 1.17 times their covalent radii and 0.7 Å of both atoms' shortest: P–Pt 6.0 per nm² at 2.53 Å, Th–Pt 17.9 per nm² at 2.74–3.05 Å", "structure": {"cell_A": [[4.088, 0.0, 0.0], [0.0, 4.088, 0.0], [0.0, 0.0, 34.56]], "symbols": "Y Pt Pt Pt Y Pt Pt Pt Y Pt Pt Pt Th P Th P Th P Th P", "substrate_atoms": 12, "positions_from_the_learned_potential_A": [[4.09, 0.0, 6.55], [2.04, 2.05, 6.86], [0.0, 2.05, 8.74], [2.04, 0.0, 8.74], [4.09, 0.0, 10.8], [2.04, 2.05, 10.83], [4.08, 2.04, 12.85], [2.05, 4.09, 12.84], [0.02, 4.09, 14.9], [2.03, 2.04, 14.87], [0.01, 2.05, 16.94], [2.15, 4.08, 17.05], [3.61, 4.07, 27.81], [1.57, 2.03, 28.01], [1.57, 2.03, 25.0], [3.61, 4.08, 25.01], [3.61, 4.08, 22.06], [1.57, 2.04, 22.11], [1.66, 2.03, 19.22], [3.66, 4.07, 19.08]], "relaxed_positions_A": [[4.09, 0.0, 6.55], [2.04, 2.05, 6.86], [0.0, 2.05, 8.74], [2.04, 0.0, 8.74], [4.09, 0.0, 10.8], [2.04, 2.05, 10.83], [4.1, 2.04, 12.84], [2.07, 4.09, 12.85], [0.06, 4.09, 14.88], [2.08, 2.04, 14.87], [0.08, 2.04, 16.88], [2.23, 4.09, 17.07], [3.53, 4.08, 27.89], [1.49, 2.03, 28.1], [1.49, 2.04, 25.09], [3.53, 4.08, 25.1], [3.5, 4.08, 22.2], [1.46, 2.04, 22.15], [1.51, 2.04, 19.21], [3.5, 4.08, 19.25]], "largest_force_eV_per_A": 0.027}, "run_times": ["structure search with the learned potential PET-MAD and D3 (20 atoms): 76 s on 16 vCPUs (AMD EPYC).", "r²SCAN+rVV10 relaxation of a slab in our DFT code, 5 runs (8 to 20 atoms): 22 to 91 s each on 16 vCPUs (AMD EPYC, Intel Xeon).", "r²SCAN+rVV10 single point of a slab in our DFT code, 5 runs (8 to 20 atoms): 13 to 50 s each on 16 vCPUs (AMD EPYC, Intel Xeon)."]}